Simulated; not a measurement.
{"formula": "Sr2ZnN2", "space_group": "I4/mmm", "property": "point defect", "of": {"defect": "Li on Sr's site"}, "method": {"name": "HSE06 supercell at one k-point, with the atoms held where r²SCAN left them after a search in PBEsol, and corrected for its size", "program": "VASP 6.6.1, with our DFT code for the band gap and the permittivities, and pydefect 0.10.1 for the correction", "known_error": "Only two deep acceptors' levels were checked, which were 0.06 and 0.13 eV deeper than measured."}, "notes": ["Charges from +1 to −1 were calculated, in a supercell of 60 atoms whose images lie 10.9 Å apart. There, at one mean-value k-point, away from Γ, VASP relaxed eleven defect structures with PBEsol, and then, with r²SCAN, the best at each charge that the defect held. A relaxation stops, often at its first step in the second functional, once it is predicted to gain under 4 meV more in the first or 8 meV in the second, and that gain is counted. One that runs out of steps may have up to 50 meV left. The size correction (after Kumagai and Oba) uses a static permittivity of 15.4.", "This Li has no valence electron left to give once the defect's charge is −1, so at +1 the further holes are on the host's atoms. Only the nearest neighbours are listed, so longer bonds may be left out.", "The remaining notes are on the crystal's structure and ground state.", "The gap in r²SCAN is typically 20 to 30% too narrow, by our tests."], "caution": "Some of these results are doubtful; see the notes after them.", "structure": {"cell": {"a": 3.853, "c": 12.773}, "sites": [["Sr", "4e", 0, 0, 0.3415], ["Zn", "2a", 0, 0, 0], ["N", "4e", 0, 0, 0.1425]], "relaxed_in": "r²SCAN", "starting_structure": "a measured one from the Crystallography Open Database"}, "values": {"host_band_gap_eV": 1.67, "stable_charges": [1, -1], "further_charges_may_be_stable": true, "transition_levels": [{"charges": "+1/-1", "above_valence_band_eV": 0.07, "below_conduction_band_eV": 1.6}]}, "ground_state": {"method": "r²SCAN", "program": "our DFT code", "energy_above_hull_meV_per_atom": 0, "magnetic_order": "none"}, "notes_on_the_results": {"notes": ["VASP then ran HSE06 on three of the defect's structures and on the perfect cell, with the atoms held. Those are the states that were stable in r²SCAN or might become so, and the hybrid hasn't tested any other charge. The valence-band top is the perfect cell's highest level, moved by r²SCAN's step from its k-point to the true top, and the gap of 1.7 eV is HSE06's by our DFT code.", "As the Fermi level rises through the gap, the defect's charge goes from +1 to −1. (+1/−1) lies 0.07 eV above the valence-band top and 1.60 eV below the conduction-band bottom. It takes more than one electron at once, but there the charge 0 lies 0.01 eV higher by a hydrogen-like estimate, so near that a negative U isn't shown.", "Counting from the valence-band top, the study from r²SCAN's energies, in the same gap, has (0/−1) shallow, about 0.063 eV from the valence-band top by a hydrogen-like model.", "At a charge of −1, it has 3 N at 2.31 to 2.39 Å, where Sr had 5 N at 2.54 to 2.73 Å (of which 2 N are now 3.34 Å away), and lies 0.6 Å off the site. At a charge of +1, it has 4 N at 2.04 to 2.38 Å, where Sr had 5 N at 2.54 to 2.73 Å (of which 1 N is now 3.73 Å away), and lies 1.0 Å off the site, and one N atom has moved 2.2 Å towards the defect's site, and two N have formed a bond of 1.17 Å.", "In HSE06 some of the charge is in a band at a charge of 0, so that state is left out.", "At a charge of +1, HSE06 leaves a force of 2.1 eV/Å, net of any in the perfect cell, on an atom, so that state might gain up to some tenths of an eV by relaxing.", "These further numbers aren't settled. A state at a charge of 0 isn't counted, since some of the charge is in a band. If it is counted, then by HSE06's own states, at +1, 0 and −1, (0/−1) lies 0.25 eV above the valence-band top. The energy of so spread a hole depends on the cell. At its one k-point, the perfect crystal's highest filled level lies 0.06 eV below the valence-band top, and the hole gains up to 0.11 eV by exchange with itself.", "A charge of 0 came out stable in r²SCAN, and here its energy is only an estimate, so the level that skips it may be false.", "The level (+1/−1) lies so near the valence-band top that the charge +1 may not be stable."]}, "run_times": {"this_property": ["Our DFT code, r²SCAN single point (5 atoms, 100 k-points): 5 s on 4 vCPUs (AMD EPYC).", "Our DFT code, HSE06 single point with band energies (5 atoms, 147 k-points, bands at 3 k-points): 39 s on 16 vCPUs (AMD EPYC).", "Our DFT code, r²SCAN single point with band energies (5 atoms, 243 k-points, bands at 4 k-points): 7 s on 4 vCPUs (AMD EPYC).", "Our DFT code, r²SCAN DFPT Γ-point phonons, permittivity and Born charges with their ground state (5 atoms, 243 k-points, further k-points of its own for the field's response): 18 s on 16 vCPUs (AMD EPYC).", "pydefect, finite-size charge corrections, 12 runs: 2 to 4 s each on 4 vCPUs, summing to 35 s.", "Its runs, timed or not, include those on the perfect crystal, and the semilocal search for the defect's structures."]}}